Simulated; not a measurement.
{"formula": "YAu8Zn2", "space_group": "C2/m", "property": "plasma frequency and Fermi velocity", "method": {"name": "r²SCAN", "program": "The DFT code and BoltzTraP2 26.3.1", "known_error": "In our tests on 28 metals, its plasma frequencies missed the measured ones by 13% in the median and were mostly too high, most of all in the magnets Fe and FeSn, at 1.7 and 2.6 times the measured."}, "notes": ["BoltzTraP2 interpolated the bands from 2118 irreducible k-points. The sums over the Fermi surface are at 300 K, without spin–orbit coupling. The plasma frequency is Drude's, unscreened. All electrons are taken to have one mean free path λ, which isn't calculated. Correlations that make electrons heavier are left out."], "structure": {"cell": {"a": 14.8, "b": 4.057, "c": 6.895, "beta": 109.76}, "sites": [["Y", "2a", 0, 0, 0], ["Au", "4i", 0.1085, 0, 0.4682], ["Au", "4i", 0.1805, 0, 0.9171], ["Au", "4i", 0.3476, 0, 0.7741], ["Au", "4i", 0.4578, 0, 0.2792], ["Zn", "4i", 0.2801, 0, 0.334]], "relaxed_in": "r²SCAN", "starting_structure": "a calculated one from the Alexandria database"}, "values": {"plasma_frequency_eV": 4.73, "rms_fermi_velocity_1e5_m_per_s": 8.57, "resistivity_times_mean_free_path_1e-16_ohm_m2": 19.8, "lowest_plasma_frequency_eV": 4.4, "highest_plasma_frequency_eV": 5.01, "resistivity_times_mean_free_path_along_best_axis_1e-16_ohm_m2": 18.1, "resistivity_times_mean_free_path_along_worst_axis_1e-16_ohm_m2": 21.8}, "ground_state": {"method": "r²SCAN", "program": "dft", "energy_above_hull_meV_per_atom": 22, "magnetic_order": "none"}, "notes_on_the_results": {"notes": ["The plasma frequency is 5.01 eV along b, 4.78 at 26° from [101] and 4.40 at 16° from [10−1], with a root mean square of 4.73. On their own k-mesh, these sums have 0.21 states per eV and atom at the Fermi level.", "The resistivity times λ is 18.1 × 10⁻¹⁶ Ω m² along b, 19.7 at 22° from the normal to the ab plane and 21.8 along [10−1], with a harmonic mean of 19.8."]}, "run_times": {"this_property": ["r²SCAN single point with band energies, 9 runs (11 atoms, 240 k-points): from 14 s (bands at 121 k-points) to 36 s (bands at 706 k-points) on 16 vCPUs (AMD EPYC), summing to 4.1 min.", "BoltzTraP2, band interpolation and Boltzmann transport, 4 runs (11 atoms, 5 bands): from 8 s (121 irreducible k-points) to 24 s (2,118 irreducible k-points) on 4 vCPUs (AMD EPYC), summing to 50 s.", "Together these used 68 vCPU-minutes."]}}